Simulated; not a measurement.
{"formula": "Ca2Au3Al4Ge2", "space_group": "Cmmm", "property": "plasma frequency and Fermi velocity", "method": {"name": "r²SCAN", "program": "The DFT code and BoltzTraP2 26.3.1", "known_error": "In our tests on 28 metals, its plasma frequencies missed the measured ones by 13% in the median and were mostly too high, most of all in the magnets Fe and FeSn, at 1.7 and 2.6 times the measured."}, "notes": ["BoltzTraP2 interpolated the bands from 1116 irreducible k-points. The sums over the Fermi surface are at 300 K, without spin–orbit coupling. The plasma frequency is Drude's, unscreened. All electrons are taken to have one mean free path λ, which isn't calculated. Correlations that make electrons heavier are left out."], "structure": {"cell": {"a": 4.167, "b": 24.799, "c": 4.286}, "sites": [["Ca", "4i", 0, 0.1748, 0], ["Au", "2a", 0, 0, 0], ["Au", "4j", 0, 0.3796, 0.5], ["Al", "4i", 0, 0.4384, 0], ["Al", "4j", 0, 0.0598, 0.5], ["Ge", "4j", 0, 0.2779, 0.5]], "relaxed_in": "r²SCAN", "starting_structure": "a calculated one, made by putting other elements into a structure from the Materials Project or the Crystallography Open Database and relaxing it with the learned potential PET-OMat"}, "values": {"plasma_frequency_eV": 5.09, "rms_fermi_velocity_1e5_m_per_s": 8.24, "resistivity_times_mean_free_path_1e-16_ohm_m2": 15.9, "lowest_plasma_frequency_eV": 3.59, "highest_plasma_frequency_eV": 5.89, "resistivity_times_mean_free_path_along_best_axis_1e-16_ohm_m2": 12.2, "resistivity_times_mean_free_path_along_worst_axis_1e-16_ohm_m2": 30.6}, "ground_state": {"method": "r²SCAN", "program": "dft", "energy_above_hull_meV_per_atom": 0, "magnetic_order": "none"}, "notes_on_the_results": {"notes": ["The plasma frequency is 5.89 eV along a, 5.50 along c and 3.59 along b, with a root mean square of 5.09. On their own k-mesh, these sums have 0.29 states per eV and atom at the Fermi level.", "The resistivity times λ is 12.2 × 10⁻¹⁶ Ω m² along a, 13.6 along c and 30.6 along b, with a harmonic mean of 15.9."]}, "run_times": {"this_property": ["r²SCAN single point with band energies, 7 runs (11 atoms, 200 k-points): from 11 s (bands at 85 k-points) to 39 s (bands at 1,116 k-points) on 16 vCPUs (AMD EPYC), summing to 2.7 min.", "BoltzTraP2, band interpolation and Boltzmann transport, 4 runs (11 atoms, 6 bands): from 7 s (85 irreducible k-points) to 14 s (1,116 irreducible k-points) on 4 vCPUs (AMD EPYC), summing to 42 s.", "Together these used 46 vCPU-minutes."]}}